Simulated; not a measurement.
{"formula": "Ba6HgTe3I2", "space_group": "C2/m", "property": "magnetic ground state among collinear orders", "method": {"name": "r²SCAN+rVV10", "program": "dft", "known_error": "On metals with no moment on V to Ni or in an f shell in our tests, it told rightly whether a magnet has a net moment or is an antiferromagnet in 4 of 7, gave moments to 7 of 18 that have no magnetic order, and made weak magnets' moments several times too large. Its competing phases and elements may have used any of our builds. Put on one zero, their energies agreed within 0.13 meV per atom in nine of ten, but about one magnetic run in fifty ended in another state."}, "notes": ["The moments are spins alone, and a site's is that within a sphere whose radius is about 0.4 of its atom's shortest bond.", "A label such as Ba1 counts that element's sites, in the structure's order.", "The values with spin–orbit coupling rest on a further run, with no atom moved and the spins started along c. All the others leave it out.", "r²SCAN+rVV10 can give a metal moments that are too large, or that the real one lacks, and can choose the wrong order."], "caution": "Some of these results are doubtful; see the notes after them.", "values": {"magnetic_order": "antiferromagnetic", "kind_of_order_is_decided_in_this_method": true, "net_moment_μB_per_formula_unit": 0.0, "site_moments_μB": {"Ba1": [0.09, -0.09], "Ba2": [0.08, -0.08], "Hg": [0.43, -0.43]}, "with_spin_orbit": {"sizes_of_spin_moments_μB": {"Hg": 0.4}}, "without_it_on_the_same_k_points": {"sizes_of_spin_moments_μB": {"Hg": 0.42}}, "list_of_orders": [{"order": "the ground state's order (spins opposed in none of the Hg–Hg pairs at 8.54 Å and half at 8.59 Å)", "energy_meV_per_magnetic_atom": -17.1}, {"order": "spins opposed in all of the Hg–Hg pairs at 8.54 Å and none at 8.59 Å", "energy_meV_per_magnetic_atom": -15.3}, {"order": "spins opposed in none of the Hg–Hg pairs at 8.54 Å and all at 8.59 Å", "energy_meV_per_magnetic_atom": -10.4}, {"order": "spins opposed in all of the Hg–Hg pairs at 8.54 Å and all at 8.59 Å", "energy_meV_per_magnetic_atom": -9.2}, {"order": "parallel spins", "energy_meV_per_magnetic_atom": 0}]}, "structure": {"cell": {"a": 8.608, "b": 14.882, "c": 8.543, "beta": 109.54}, "sites": [["Ba", "4i", 0.2327, 0, 0.7377], ["Ba", "8j", 0.2454, 0.1605, 0.2567], ["Hg", "2a", 0, 0, 0], ["Te", "2d", 0, 0.5, 0.5], ["Te", "4h", 0, 0.1737, 0.5], ["I", "4g", 0, 0.335, 0]], "relaxed_in": "r²SCAN+rVV10", "starting_structure": "a calculated one from the Alexandria database"}, "ground_state": {"method": "r²SCAN+rVV10", "program": "dft", "energy_above_hull_meV_per_atom": 23}, "notes_on_the_results": {"notes": ["By their coarse meshes of k-points, the list's energies can be several meV off.", "Spins are parallel out to 8.54 Å, and opposed in 2/3 of the Hg–Hg pairs at 8.60 Å and in all at 9.89 Å. The spins form alternating (110) layers, 7.1 Å apart. With its spins parallel, the net moment is 2.70 μB per formula unit, which counts the spin outside the spheres too.", "This is the lowest state found from seven collinear starts. The list's distances and energies, per Hg, are from rougher runs with fewer k-points, on the structure relaxed from parallel spins. With the two compared states relaxed and with the full k-points, this state lies 23 meV per Hg below parallel spins. The list leaves out further states, from −5.5 up."]}}